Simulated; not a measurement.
{"formula": "NaInSnS4", "space_group": "I-4", "property": "point defect", "of": {"defect": "In on Na's site"}, "method": {"name": "r²SCAN+rVV10 supercell at one k-point, searched from several starting structures in PBEsol, corrected for its size, and set against HSE06's band edges", "program": "VASP 6.6.1, with our DFT code for the band edges and the permittivity, and pydefect 0.10.1 for the correction"}, "notes": ["Charges from +2 to 0 were calculated, in a supercell of 56 atoms whose images lie 12.8 Å apart. There, at one mean-value k-point, away from Γ, VASP relaxed nine defect structures with PBEsol, and then, with r²SCAN+rVV10, the best at each charge that the defect held. A relaxation stops, often at its first step in the second functional, once it is predicted to gain under 4 meV more in the first or 8 meV in the second, and that gain is counted. One that runs out of steps may have up to 50 meV left. The size correction (after Kumagai and Oba) uses a static permittivity of 7.5 to 9.8 by axis.", "The remaining notes are on the crystal's structure and ground state.", "The gap in r²SCAN+rVV10 is typically 20 to 30% too narrow, by our tests."], "caution": "Some of these results are doubtful; see the notes after them.", "values": {"host_band_gap_eV": 3.17, "stable_charges": [2, 1, 0], "further_charges_may_be_stable": true, "transition_levels": [{"charges": "+2/+1", "above_valence_band_eV": 1.59, "below_conduction_band_eV": 1.59}, {"charges": "+1/0", "above_valence_band_eV": 1.77, "below_conduction_band_eV": 1.4}], "formation_energy_with_fermi_level_at_valence_band_top_eV": {"+2": -2.23, "+1": -0.65, "0": 1.13}, "formation_energy_with_fermi_level_in_mid_gap_eV": 0.94, "growth_for_these_energies": {"favours_the_defect": "most", "chemical_potentials_from_elements_at_0_K_eV": {"In": -1.17, "Na": -2.31}, "in_equilibrium_with": ["the phases into which the crystal would decompose, in its place", "solid SnS₂ from the Materials Project", "solid Na₃In₃SnS₈ from Alexandria", "solid Sn₂S₃ from the Materials Project", "solid NaIn₃S₅ from the Materials Project"]}, "opposite_growth": {"chemical_potentials_from_elements_at_0_K_eV": {"In": -2.13, "Na": -2.38}, "in_equilibrium_with": ["the phases into which the crystal would decompose, in its place", "elemental S", "solid SnS₂ from the Materials Project", "solid Na₃In₃SnS₈ from Alexandria", "solid Na₂SnS₃ (structure by analogy)"], "adds_to_formation_energy_eV": 0.9}, "unpaired_electrons": {"+2": 0, "+1": 1, "0": 0}, "capture_of_a_carrier": {"charge_before": 2, "captures": "electron", "zero_phonon_line_eV": 1.59, "relaxation_energy_eV": 0.54, "mean_phonon_energy_meV": 23, "huang_rhys_factor": null, "classical_barrier_to_nonradiative_capture_eV": 0.5, "emission_peak_if_radiative_eV": 1.05, "emission_width_at_300_K_eV": 0.41}}, "structure": {"cell": {"a": 6.399, "c": 8.996}, "sites": [["Na", "2a", 0, 0, 0], ["In", "2c", 0, 0.5, 0.25], ["Sn", "2b", 0, 0, 0.5], ["S", "8g", 0.2242, 0.2227, 0.3563]], "relaxed_in": "r²SCAN+rVV10", "starting_structure": "a calculated one from the Alexandria database"}, "ground_state": {"method": "r²SCAN+rVV10", "program": "our DFT code", "energy_above_hull_meV_per_atom": 81, "magnetic_order": "none"}, "notes_on_the_results": {"notes": ["Aligned by the mean electrostatic potential, HSE06's valence-band top lies 0.39 eV below r²SCAN+rVV10's, and its conduction-band bottom 0.19 eV above r²SCAN+rVV10's, whose gap is 2.60 eV with the supercell's settings. These values leave out spin–orbit coupling, which hardly changes the ground state's gap. Unless it is said below, a deep level stays put while those edges move, so its depth changes by that edge's shift.", "At a charge of +2, it has 6 S at 2.62 to 2.98 Å, where Na had 4 S at 2.82 Å, and lies 0.7 Å off the site. At a charge of +1, with one unpaired electron and 41% of the atoms' spin on one In, it has 4 S at 2.75 Å, where Na had 4 S at 2.82 Å. At a charge of 0, it has 4 S at 2.99 Å, where Na had 4 S at 2.82 Å.", "These energies put the crystal 79 meV per atom above its competing phases of other formulas, so it is taken as level with them, which narrows the chemical potentials' range or fixes them.", "At a charge of +2 the defect can capture an electron from the conduction-band bottom, which frees 1.59 eV. The atoms then move, by 11.3 amu^½ Å in mass-weighted distance, and give 0.54 eV to phonons, so the emission peaks at 1.05 eV. Of that relaxation, 0.13 eV is the correction for the cell's size, mostly for the ions' polarisation beyond it. The motion and its forces are only those within the cell. By the forces that set off that motion, the phonons' mean energy is 23 meV, and so the Huang–Rhys factor is 24. That makes the band 0.26 eV wide at half its height in the cold, and 0.41 eV at 300 K. The two states' parabolas cross 0.50 eV up, which is the classical barrier to capture without light. Any error in HSE06's gap passes into these energies. Stiff modes rule the phonons' mean energy, and far softer ones the atoms' motion, so that Huang–Rhys factor can't be trusted. In our tests in GaN, this method's emission peaks were 0.15 to 0.9 eV too low.", "No run was made at a negative charge, since the search stops where PBEsol shows no level of the defect's own for more electrons, so such a state isn't ruled out.", "With the Fermi level less than 1.12 eV above the valence-band top its energy is below zero, so it would form until it had pushed the Fermi level back. No growth is in equilibrium with so unstable a crystal. Its own atoms' chemical potentials are on average 0.08 eV higher than those that are used, and one element's may be many times that, which would shift the formation energies, but not the levels.", "The charge +1 is stable by only 0.09 eV, which is within this method's error, so it may not be stable at all. Only the nearest neighbours are listed, so longer bonds may be left out. HSE06 often makes so wide a gap too narrow, by a few tenths of an eV or, in the widest, by over 2 eV, so levels may lie further from one edge or both than is given, and one just inside the true gap may be missed. The edges' error also passes into the formation energies of charged states, and of those with a shallow or localised carrier.", "The remaining notes are on the crystal's structure and ground state.", "The crystal lies 81 meV per atom above another structure of this formula, one from our own calculations in space group P2/m."], "on_the_method": {"known_error": "This sort of defect wasn't checked systematically, but donors' levels deeper than 0.1 eV were 0.4 eV from measured ones on average, and anion vacancies' 0.6 eV; formation energies were 0.5 eV off for Schottky and Frenkel pairs, nearly all in halides, and a like calculation of neutral oxygen vacancies was 0.8 eV off."}}, "run_times": {"this_property": ["Our DFT code, r²SCAN single point, 2 runs (7 atoms): 8 s (4×4×4 k-mesh) and 12 s (192 k-points) on 4 vCPUs (Intel Xeon).", "Our DFT code, r²SCAN single point with band energies, 3 runs (7 atoms): from 6 s (4×4×4 k-mesh, bands at 3 k-points) to 17 s (4×4×4 k-mesh, bands at 75 k-points) on 4 vCPUs (Intel Xeon), summing to 31 s.", "Our DFT code, HSE06 single point with band energies (7 atoms, 4×4×4 k-mesh, bands at 2 k-points): 33 s on 16 vCPUs (Intel Xeon).", "Our DFT code, r²SCAN DFPT Γ-point phonons, permittivity and Born charges with their ground state (7 atoms, 75 k-points, further k-points of its own for the field's response): 21 s on 16 vCPUs (Intel Xeon).", "pydefect, finite-size charge corrections, 10 runs: 2 to 3 s each on 4 vCPUs (AMD EPYC), summing to 26 s.", "Its runs, timed or not, include those on the perfect crystal, and any on an element, but not those behind its hull of competing phases."]}}